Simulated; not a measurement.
{"formula": "Rb2Gd2TeS3", "space_group": "P3m1", "property": "altermagnetism and spin splitting", "method": {"name": "r²SCAN+rVV10", "program": "dft", "known_error": "Its classing of a given order agreed with a second analysis for all 137 antiferromagnets in our tests, so it is as sure as the calculated order and structure."}, "notes": ["These values belong to the calculated collinear order, which may well not be the real one, and another order would have others.", "The values leave out spin–orbit coupling.", "The remaining notes are on the crystal's structure and ground state.", "The gap in r²SCAN+rVV10 is typically 20 to 30% too narrow, by our tests.", "With spin–orbit coupling a gap in r²SCAN+rVV10 is usually too narrow, so it needn't be nearer the real one than the gap without.", "r²SCAN+rVV10 can choose the wrong magnetic order, or give one to a crystal that really has none."], "caution": "The crystal's structure or ground state is in some doubt; see the notes after the results.", "values": {"is_altermagnet": false, "largest_spin_moment_within_a_sphere_μB": 6.98}, "structure": {"cell": {"a": 4.179, "c": 15.727}, "sites": [["Rb", "1a", 0, 0, 0], ["Rb", "1b", "1/3", "2/3", 0.4772], ["Gd", "1c", "2/3", "1/3", 0.2385], ["Gd", "1c", "2/3", "1/3", 0.7626], ["Te", "1a", 0, 0, 0.6424], ["S", "1a", 0, 0, 0.3306], ["S", "1b", "1/3", "2/3", 0.1461], ["S", "1b", "1/3", "2/3", 0.8528]], "relaxed_in": "r²SCAN+rVV10", "starting_structure": "a calculated one from the Open Quantum Materials Database"}, "ground_state": {"method": "r²SCAN+rVV10", "program": "dft", "energy_above_hull_meV_per_atom": 27, "magnetic_order": "antiferromagnetic", "kind_of_order_is_decided_in_this_method": false}, "notes_on_the_results": {"notes": ["In the calculated order, spins are opposed in 2/3 of the Gd1–Gd1 pairs at 4.18 Å and in 2/3 of the Gd2–Gd2 pairs at 4.18 Å. An element's sites are numbered as they come in the structure. The real crystal's pattern can be another.", "It isn't an altermagnet, since a translation takes one spin's atoms to the other's, which makes the two spins' bands the same at every k-point. None of the orders that were searched is one.", "The remaining notes are on the crystal's structure and ground state.", "The magnetic order is undecided, since the lowest states are too close to rank with confidence.", "The gap depends on the order: in r²SCAN+rVV10 and on the same k-points, another state, with a net moment of 7.0 μB per formula unit, has a gap that is 0.23 eV narrower."]}}